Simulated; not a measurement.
{"material": "amorphous Si₀.₈Ga₀.₂O₁.₃₈N₀.₃₅ on 4H-SiC", "family": "amorphous insulators on GaN and silicon carbide", "design": {"channel": "4H-SiC", "host": "Si", "guest": "Ga", "share": 0.2, "nitrogen": 0.2}, "what": "one cell of amorphous Si₀.₈Ga₀.₂O₁.₃₈N₀.₃₅", "formula": "Ga9N15O61Si35", "method": "Quenched from the melt with the learned potential PET-MAD, which also gave the vibrations, and relaxed with its cell in r²SCAN (our DFT code). The gap with vibrations is from one snapshot, so its difference from the gap at rest is noisy. A gap is at Γ. It passes over one filled level for every 20 anions, and up to as many empty ones that are spread over fewer than ten atoms. The optical permittivity is from r²SCAN in VASP.", "check_against_measurements": {"summary": "Barriers for holes were compared with 18 photoemission values from three groups, mostly of simple oxides on GaN. A change of insulator within one group's values was 0.63 eV off, against 1.03 eV for predicting no change, but among the metal oxides alone it was hardly better than predicting no change. Barriers for electrons failed the same check (1.6 eV off, no better than no change), and oxynitrides, the interface's own dipole and the other properties are unchecked.", "properties": {"barrier for holes": {"bar": "missed, with an error in a change of 0.63 eV, where 0.5 was allowed and predicting no change gives 1.03", "least_change_taken_as_resolved": "0.65 eV"}}, "failed": {"barrier for electrons": "an error in a change of 1.63 eV, against a bar of 0.50 and 1.60 for predicting no change"}}, "known_limit": "Against 12 measured cases on GaN and SiC, ten of this method's conduction edges were within about 0.8 eV, as often high as low. MgO's was about 3 eV too low, and that of an oxide of Al and Ti 1.5 eV too high. So a change in the barrier for electrons between insulators was no better than predicting none.", "caveats": ["By our own rule, a cell is partly crystallised if its cations' strongest Bragg peak is over half a perfect crystal's. Glassy ones have 0.15 to 0.4 of it, and some lie between.", "The hybrid's gaps of these glasses can miss those of real films by about 2 eV either way. Silica's is 9.9 eV against a measured 8.9 (Afanas'ev and Stesmans, 2000), and MgO's barriers on GaN are 2.3 eV for holes and 0.1 for electrons, against a measured 1.2 and 2.8 (Supardan and colleagues, 2019)."], "quench_ps": 14.4, "partly_crystallised": false, "density_g_cm3": 2.649, "optical_permittivity_zz": 2.563, "gap_ev": {"r2scan": 3.454, "hse06": 4.515, "dielectric_dependent_pbe0": 6.595, "dielectric_dependent_pbe0_with_vibrations": 6.838}, "cations": {"Ga": {"anions_around": 3.889, "median_bond_angstrom": 1.877}, "Si": {"anions_around": 3.914, "median_bond_angstrom": 1.628}}, "largest_force_left_ev_angstrom": 0.034, "structure_from_learned_potential": {"lattice_angstrom": [[12.086, 0.0, 0.0], [0.0, 12.086, 0.0], [0.0, 0.0, 12.086]], "sites_fractional": [["O", 0.525, 0.2297, 0.1017], ["O", 0.2336, 0.58, 0.4053], ["O", 0.9758, 0.0262, 0.9545], ["O", 0.8651, 0.1848, 0.0835], ["Si", 0.3076, 0.2564, 0.4], ["O", 0.1628, 0.4295, 0.9664], ["Si", 0.4325, 0.2925, 0.6095], ["O", 0.5624, 0.2896, 0.6345], ["Ga", 0.0626, 0.2411, 0.6378], ["N", 0.4634, 0.5819, 0.4053], ["O", 0.2341, 0.3687, 0.4144], ["O", 0.7118, 0.8638, 0.7111], ["Si", 0.772, 0.6809, 0.9259], ["O", 0.0517, 0.1097, 0.7241], ["Si", 0.5311, 0.6998, 0.9416], ["O", 0.6652, 0.5984, 0.5413], ["Si", 0.9333, 0.149, 0.9733], ["Ga", 0.1657, 0.1938, 0.1269], ["Si", 0.2905, 0.3249, 0.7363], ["Si", 0.5238, 0.9415, 0.506], ["Si", 0.5945, 0.9252, 0.7368], ["O", 0.0347, 0.2299, 0.4906], ["Si", 0.8386, 0.2783, 0.7617], ["Si", 0.0153, 0.3553, 0.254], ["O", 0.282, 0.8578, 0.0746], ["Si", 0.2996, 0.8856, 0.4084], ["Si", 0.6034, 0.135, 0.1431], ["O", 0.9206, 0.8777, 0.3748], ["Ga", 0.5257, 0.6541, 0.529], ["O", 0.9549, 0.3976, 0.9071], ["O", 0.5964, 0.9945, 0.8507], ["Si", 0.5474, 0.9682, 0.9767], ["N", 0.7583, 0.7286, 0.0617], ["N", 0.0737, 0.2118, 0.9814], ["O", 0.4164, 0.2715, 0.4783], ["O", 0.9537, 0.0119, 0.549], ["Si", 0.8249, 0.4281, 0.9302], ["Si", 0.2893, 0.3859, 0.9797], ["N", 0.6732, 0.7544, 0.2452], ["O", 0.3921, 0.9517, 0.4846], ["O", 0.3371, 0.6384, 0.2197], ["O", 0.3734, 0.4048, 0.6594], ["Si", 0.8679, 0.3133, 0.1285], ["Si", 0.0534, 0.3582, 0.9875], ["N", 0.5525, 0.8294, 0.0048], ["O", 0.6539, 0.4624, 0.3681], ["O", 0.0389, 0.0556, 0.3583], ["N", 0.0426, 0.4684, 0.3324], ["O", 0.2193, 0.041, 0.102], ["O", 0.9259, 0.7675, 0.6614], ["O", 0.3254, 0.3283, 0.8657], ["Si", 0.2215, 0.9154, 0.1823], ["Si", 0.3409, 0.6375, 0.3521], ["O", 0.9405, 0.3294, 0.6886], ["O", 0.8201, 0.0705, 0.3825], ["O", 0.3515, 0.2232, 0.2799], ["O", 0.6611, 0.1585, 0.2603], ["O", 0.429, 0.6624, 0.6406], ["N", 0.1546, 0.337, 0.7163], ["O", 0.0888, 0.7608, 0.8226], ["Si", 0.6912, 0.1032, 0.3802], ["Si", 0.1531, 0.4762, 0.4297], ["O", 0.3503, 0.2114, 0.6828], ["N", 0.4732, 0.437, 0.2233], ["Si", 0.6177, 0.7532, 0.1061], ["O", 0.781, 0.3775, 0.0486], ["Ga", 0.4175, 0.3041, 0.1746], ["O", 0.3711, 0.4797, 0.0163], ["O", 0.2267, 0.1534, 0.4341], ["N", 0.6107, 0.9882, 0.4016], ["O", 0.7658, 0.3756, 0.8225], ["O", 0.352, 0.7629, 0.3982], ["O", 0.2865, 0.2893, 0.08], ["O", 0.4985, 0.8355, 0.7497], ["O", 0.8835, 0.6269, 0.2411], ["O", 0.8161, 0.5575, 0.9399], ["Si", 0.528, 0.4849, 0.3352], ["Si", 0.407, 0.7387, 0.7449], ["Si", 0.9519, 0.5775, 0.3569], ["Si", 0.1753, 0.8571, 0.7843], ["O", 0.8732, 0.1942, 0.8615], ["N", 0.9974, 0.3749, 0.1139], ["O", 0.4249, 0.6769, 0.8649], ["Ga", 0.101, 0.0772, 0.8783], ["Si", 0.0999, 0.1707, 0.3896], ["N", 0.8633, 0.7501, 0.8487], ["Ga", 0.6441, 0.8463, 0.3595], ["O", 0.7602, 0.213, 0.6744], ["Ga", 0.4281, 0.5578, 0.1306], ["O", 0.9974, 0.5721, 0.7566], ["O", 0.5639, 0.8072, 0.488], ["O", 0.0919, 0.4905, 0.5458], ["Ga", 0.063, 0.8188, 0.3615], ["Si", 0.7925, 0.7027, 0.1905], ["O", 0.1742, 0.8766, 0.4488], ["Si", 0.7286, 0.5011, 0.4778], ["O", 0.4134, 0.0049, 0.971], ["N", 0.6225, 0.0222, 0.0783], ["Si", 0.2886, 0.9655, 0.993], ["O", 0.1104, 0.8569, 0.2193], ["O", 0.6681, 0.1944, 0.4737], ["O", 0.5613, 0.9927, 0.624], ["O", 0.1122, 0.9157, 0.6807], ["Si", 0.0035, 0.9925, 0.6695], ["O", 0.304, 0.9415, 0.2838], ["O", 0.901, 0.9588, 0.7486], ["O", 0.7394, 0.3888, 0.5497], ["Si", 0.9784, 0.7008, 0.7719], ["N", 0.5448, 0.6376, 0.0697], ["Si", 0.6833, 0.2714, 0.5813], ["Ga", 0.0581, 0.4562, 0.6878], ["O", 0.6475, 0.6788, 0.8732], ["O", 0.2864, 0.7958, 0.7444], ["O", 0.8769, 0.322, 0.2628], ["Si", 0.8391, 0.8398, 0.7405], ["O", 0.8485, 0.5412, 0.4341], ["N", 0.1009, 0.2421, 0.2643], ["N", 0.2055, 0.9625, 0.8794], ["O", 0.0251, 0.6782, 0.3951], ["Si", 0.9301, 0.003, 0.4165]]}, "structure_after_r2scan": {"lattice_angstrom": [[11.832, -0.084, 0.049], [-0.084, 12.349, -0.04], [0.049, -0.04, 12.001]], "sites_fractional": [["O", 0.5298, 0.2246, 0.0978], ["O", 0.2331, 0.5858, 0.416], ["O", 0.9682, 0.0315, 0.963], ["O", 0.8557, 0.1928, 0.0878], ["Si", 0.3099, 0.266, 0.3972], ["O", 0.1661, 0.4252, 0.9647], ["Si", 0.4335, 0.2988, 0.6062], ["O", 0.5638, 0.292, 0.6364], ["Ga", 0.0579, 0.2424, 0.6412], ["N", 0.4657, 0.5855, 0.3987], ["O", 0.2374, 0.3766, 0.409], ["O", 0.7167, 0.8602, 0.7029], ["Si", 0.7692, 0.6759, 0.9209], ["O", 0.0487, 0.1121, 0.7274], ["Si", 0.5249, 0.7028, 0.9416], ["O", 0.6619, 0.5876, 0.5499], ["Si", 0.9273, 0.1526, 0.9792], ["Ga", 0.1641, 0.1955, 0.129], ["Si", 0.2893, 0.3231, 0.7354], ["Si", 0.5283, 0.935, 0.5059], ["Si", 0.6004, 0.9218, 0.7362], ["O", 0.0283, 0.2288, 0.4936], ["Si", 0.833, 0.2761, 0.7667], ["Si", 0.0141, 0.3566, 0.2576], ["O", 0.2784, 0.8644, 0.0742], ["Si", 0.3006, 0.8806, 0.4037], ["Si", 0.6064, 0.1315, 0.1419], ["O", 0.9155, 0.8822, 0.3785], ["Ga", 0.5279, 0.6544, 0.5266], ["O", 0.9518, 0.3971, 0.9105], ["O", 0.6067, 0.9904, 0.8504], ["Si", 0.5535, 0.9656, 0.9765], ["N", 0.7597, 0.7217, 0.0578], ["N", 0.0708, 0.2135, 0.9845], ["O", 0.4226, 0.2879, 0.4723], ["O", 0.9484, 0.014, 0.5525], ["Si", 0.8189, 0.4276, 0.9323], ["Si", 0.2934, 0.3794, 0.9771], ["N", 0.6796, 0.7573, 0.2434], ["O", 0.3941, 0.9412, 0.4846], ["O", 0.3243, 0.6185, 0.2164], ["O", 0.3746, 0.406, 0.6628], ["Si", 0.8623, 0.3191, 0.133], ["Si", 0.0528, 0.3572, 0.9891], ["N", 0.5545, 0.8298, 0.005], ["O", 0.6514, 0.4553, 0.375], ["O", 0.0472, 0.0551, 0.3638], ["N", 0.0443, 0.4706, 0.3328], ["O", 0.2182, 0.0447, 0.1027], ["O", 0.9322, 0.7657, 0.6574], ["O", 0.3273, 0.3172, 0.8645], ["Si", 0.2169, 0.9219, 0.1821], ["Si", 0.3389, 0.6359, 0.3476], ["O", 0.9361, 0.3303, 0.6938], ["O", 0.8256, 0.0762, 0.379], ["O", 0.3528, 0.2264, 0.2775], ["O", 0.6585, 0.1566, 0.2623], ["O", 0.4256, 0.6684, 0.6368], ["N", 0.1513, 0.3369, 0.7203], ["O", 0.0912, 0.7673, 0.8193], ["Si", 0.6929, 0.1025, 0.3808], ["Si", 0.154, 0.479, 0.4319], ["O", 0.3463, 0.2154, 0.6721], ["N", 0.4777, 0.435, 0.22], ["Si", 0.6186, 0.7537, 0.1056], ["O", 0.7756, 0.3843, 0.0547], ["Ga", 0.4244, 0.3031, 0.1709], ["O", 0.3809, 0.4707, 0.009], ["O", 0.229, 0.1661, 0.4391], ["N", 0.6171, 0.9847, 0.4021], ["O", 0.7571, 0.369, 0.8282], ["O", 0.3546, 0.7634, 0.3777], ["O", 0.2883, 0.2881, 0.0796], ["O", 0.5051, 0.8316, 0.7548], ["O", 0.881, 0.6155, 0.2359], ["O", 0.81, 0.554, 0.9306], ["Si", 0.5279, 0.4837, 0.3348], ["Si", 0.4059, 0.7419, 0.7439], ["Si", 0.9506, 0.576, 0.354], ["Si", 0.1763, 0.8653, 0.7815], ["O", 0.8689, 0.1941, 0.8654], ["N", 0.9969, 0.3752, 0.1169], ["O", 0.4158, 0.6807, 0.8648], ["Ga", 0.0958, 0.0793, 0.8819], ["Si", 0.0997, 0.1741, 0.393], ["N", 0.8633, 0.7445, 0.8439], ["Ga", 0.6589, 0.8479, 0.3604], ["O", 0.7587, 0.2096, 0.676], ["Ga", 0.4276, 0.551, 0.1275], ["O", 0.0048, 0.5744, 0.7583], ["O", 0.5721, 0.8046, 0.4875], ["O", 0.0893, 0.4852, 0.5484], ["Ga", 0.0581, 0.8191, 0.3615], ["Si", 0.7955, 0.6972, 0.1862], ["O", 0.1744, 0.8675, 0.4495], ["Si", 0.7283, 0.4953, 0.4832], ["O", 0.4176, 0.0032, 0.9697], ["N", 0.6291, 0.0202, 0.0789], ["Si", 0.2883, 0.9695, 0.9927], ["O", 0.1031, 0.8632, 0.219], ["O", 0.6674, 0.1909, 0.4756], ["O", 0.5623, 0.9871, 0.6252], ["O", 0.1164, 0.9241, 0.677], ["Si", 0.004, 0.9958, 0.6712], ["O", 0.3014, 0.9466, 0.2844], ["O", 0.9059, 0.9523, 0.7543], ["O", 0.746, 0.3839, 0.5509], ["Si", 0.9829, 0.7003, 0.7686], ["N", 0.5376, 0.6433, 0.0705], ["Si", 0.6856, 0.2693, 0.5815], ["Ga", 0.0562, 0.4542, 0.692], ["O", 0.6419, 0.6775, 0.8706], ["O", 0.2898, 0.8075, 0.7409], ["O", 0.8717, 0.328, 0.268], ["Si", 0.8439, 0.835, 0.7381], ["O", 0.8473, 0.5411, 0.4356], ["N", 0.0972, 0.2435, 0.2675], ["N", 0.2026, 0.9683, 0.8798], ["O", 0.0197, 0.6803, 0.3888], ["Si", 0.9316, 0.0059, 0.4181]]}, "run_times": ["r²SCAN and HSE06 on the channel's crystal in our DFT code (8 atoms): 8 s on 16 vCPUs (Intel Xeon).", "melt, quench and vibrations of the glass with PET-MAD, 6 runs (120 atoms): 1,147 to 1,505 s each on 4 vCPUs (Intel Xeon).", "r²SCAN relaxation of the glass in our DFT code, 6 runs (120 atoms): 167 to 395 s each on 16 vCPUs (AMD EPYC).", "levels of the glass in our DFT code, once with HSE06 and twice with dielectric-dependent PBE0, 6 runs (120 atoms): 233 to 493 s each on 16 vCPUs (AMD EPYC, Intel Xeon).", "melt and quench of the insulator on the channel with PET-MAD, 10 runs (288 atoms): 742 to 2,166 s each on 16 vCPUs (AMD EPYC, Intel Xeon).", "r²SCAN relaxation of the stack in our DFT code, 10 runs (384 atoms): 125 to 421 s each on 16 vCPUs (AMD EPYC, Intel Xeon)."]}